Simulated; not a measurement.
{"formula": "UBr3F", "space_group": "C2/m", "property": "band gap", "method": {"name": "HSE06, without phonons or spin–orbit coupling", "program": "dft", "known_error": "We have no test on such magnets, and in our tests on four magnetic dioxides of actinides HSE06 missed the measured gap by 0.3 eV on average."}, "notes": ["The least direct gap is taken within one spin.", "Spin–orbit coupling, which is left out, splits a partly filled f shell, and may change this gap markedly.", "Coordinates of k are in the reciprocal axes of the conventional cell.", "The remaining notes are on the crystal's structure and ground state.", "A partly filled 5f shell has several states in r²SCAN, and a calculation can end in one that is up to 0.1 eV per atom above the lowest, with another gap and another ranking of the magnetic orders.", "The ground state's moments on uranium are the spins alone, without the orbital moments that spin–orbit coupling brings. The real moments on uranium, and their order, may be quite different, or they may vanish.", "r²SCAN puts the filled 5f levels of uranium too high and the empty ones too low, so the real gap may be much wider than r²SCAN's, as it was by 1.5 to 2 eV in our tests of three dioxides.", "r²SCAN+rVV10 can choose the wrong magnetic order, or give one to a crystal that really has none."], "caution": "The crystal's structure or ground state is in some doubt; see the notes after the results.", "values": {"band_gap_eV": 3.03, "gap_type": "indirect", "valence_top_at": "Γ", "conduction_bottom_at": "zone-boundary point k = (0, 0, 0.5)", "least_direct_gap_eV": 3.11, "least_direct_gap_at": "Γ", "band_gap_with_spin_orbit_eV": null}, "structure": {"cell": {"a": 11.034, "b": 8.849, "c": 7.993, "beta": 131.45}, "sites": [["U", "4i", 0.1655, 0, 0.4217], ["Br", "4i", 0.1853, 0, 0.7896], ["Br", "8j", 0.0481, 0.3067, 0.2958], ["F", "4i", 0.1702, 0, 0.1736]], "relaxed_in": "r²SCAN+rVV10", "starting_structure": "a calculated one from the Alexandria database"}, "ground_state": {"method": "r²SCAN+rVV10", "program": "dft", "energy_above_hull_meV_per_atom": 32, "band_gap_eV": 1.11, "band_gap_with_spin_orbit_eV": 0.97, "magnetic_order": "ferromagnetic", "kind_of_order_is_decided_in_this_method": false}, "notes_on_the_results": {"notes": ["Both edges belong to the majority spin.", "HSE06 with spin–orbit coupling isn't set up here for magnets. The change that the coupling makes in r²SCAN+rVV10 would leave a gap of 2.89 eV, but what it does to this partly filled shell there needn't hold in HSE06.", "The remaining notes are on the crystal's structure and ground state.", "The magnetic order is undecided, since the lowest states are too close to rank with confidence.", "The gap depends on the order: in r²SCAN+rVV10 and on the same k-points, another state, with opposed spins and no net moment, has a gap that is 0.08 eV wider."]}, "run_times": {"this_property": ["HSE06 single point with band energies, 2 runs (10 atoms, 3×3×3 k-mesh, bands at 7 k-points, spin-polarised): 4.5 to 5.5 min each on 16 vCPUs (Intel Xeon).", "PBEsol+U single point, 2 runs (10 atoms, 2×2×2 k-mesh, spin-polarised): 12 to 20 s each on 4 vCPUs (Intel Xeon).", "PBEsol+U search for the lowest filling of the orbitals (10 atoms, 2×2×2 k-mesh, spin-polarised, light settings): 41 s on 4 vCPUs (Intel Xeon).", "Together these used 2.8 vCPU-hours."]}}